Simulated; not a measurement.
{"formula": "NaMn3(CO3)4", "space_group": "R32", "property": "magnetic ground state among collinear orders", "method": {"name": "r²SCAN+U (U = 1.7 eV on Mn)", "program": "dft", "known_error": "On oxides and halides with a U in our tests, it told rightly whether a magnet has a net moment or is an antiferromagnet in 158 of 184, missed measured ordered moments by 0.3 μB on average, and gave an order to 10 of 11 that really have none. Its competing phases and elements may have used any of our builds. Put on one zero, their energies agreed within 0.13 meV per atom in nine of ten, but about one magnetic run in fifty ended in another state."}, "notes": ["The moments are spins alone, and a site's is that within a sphere whose radius is about 0.4 of its atom's shortest bond.", "A label such as O2 counts that element's sites, in the structure's order.", "The polarisation is averaged over about 0.1 eV."], "caution": "Some of these results are doubtful; see the notes after them.", "structure": {"cell": {"a": 9.652, "c": 7.947}, "sites": [["Na", "3a", 0, 0, 0], ["Mn", "9d", 0.535, 0, 0], ["C", "3b", 0, 0, 0.5], ["C", "9e", 0.4624, 0, 0.5], ["O", "9e", 0.5973, 0, 0.5], ["O", "9e", 0.8672, 0, 0.5], ["O", "18f", 0.0006, 0.2007, 0.8103]], "relaxed_in": "r²SCAN+U (U = 1.7 eV on Mn)", "starting_structure": "a calculated one from the Alexandria database"}, "values": {"magnetic_order": "ferromagnetic", "kind_of_order_is_decided_in_this_method": false, "net_moment_μB_per_formula_unit": 14.0, "magnetisation_T": 0.76, "site_moments_μB": {"Mn": 4.03, "O2": 0.04}, "spin_polarisation_at_fermi_level_percent": 100, "whole_band_gap_of_the_insulating_spin_eV": 5.1, "list_of_orders": [{"order": "parallel spins", "energy_meV_per_magnetic_atom": 0}, {"order": "spins opposed in none of the Mn–Mn pairs at 3.44 Å, 2/3 at 4.29 Å and 2/3 at 4.86 Å", "energy_meV_per_magnetic_atom": 16.1}, {"order": "spins opposed in 1/3 of the Mn–Mn pairs at 3.44 Å, 1/3 at 4.29 Å and 1/3 at 4.86 Å", "energy_meV_per_magnetic_atom": 16.6}, {"order": "spins opposed in 1/3 of the Mn–Mn pairs at 3.44 Å, all at 4.29 Å and 2/3 at 4.86 Å", "energy_meV_per_magnetic_atom": 23}, {"order": "spins opposed in all of the Mn–Mn pairs at 3.44 Å, 1/3 at 4.29 Å and 2/3 at 4.86 Å", "energy_meV_per_magnetic_atom": 52}]}, "ground_state": {"method": "r²SCAN+U", "program": "dft", "energy_above_hull_meV_per_atom": 19}, "notes_on_the_results": {"notes": ["By their coarse meshes of k-points, the list's energies can be several meV off.", "The magnetic order is undecided, since the lowest states are too close to rank with confidence. One of them has opposed spins and no net moment, and the values are for another.", "This is the lowest state found from nine collinear starts. The list's distances and energies, per Mn, are from rougher runs with fewer k-points, on the structure relaxed from parallel spins. With the two compared states relaxed and with the full k-points, the best other state lies 3.6 meV per Mn higher. The list leaves out further states, from +26 up.", "The electrons with a U may settle in several states, and this is the lowest that a search found in this cell.", "The ground state's Fermi level lies about 0.3 eV below a gap of about 3.3 eV, with 1 hole between them for every 20 atoms. A functional without exact exchange, or a high symmetry, can spread out a carrier that the real crystal traps. It is a half-metal, with its gap in the minority spin.", "The crystal comes out as a metal with its U, which suits insulators: a U favours moments, and an order of charges or orbitals that would open a gap can be missed."]}}